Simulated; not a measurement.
{"formula": "NaCaAsO4", "space_group": "Pnma", "property": "surface energy and band edges", "of": {"face": "(1 1 0)", "terminations": ["O, with Ca at 0.50 Å, half a plane of Na at 0.67 Å and AsO at 1.53 Å beneath it as cut", "O, with Ca at 0.50 Å, half a plane of Na at 0.67 Å and AsO at 1.53 Å beneath it as cut"]}, "method": {"name": "r²SCAN on a slab", "program": "dft"}, "notes": ["The cut isn't flat, but goes round some atoms.", "The cut breaks 8.7 Ca–O (2.30 to 2.33 Å) and 8.7 Na–O (2.37 to 2.48 Å) bonds per nm², for the two new faces together.", "The slab's two sides end in the same planes, but their atoms may lie differently, so its energy and stress are their means, and any pair of numbers has one for each.", "The slab is bare and stoichiometric. A learned potential (PET-OMat) chose its cut and starting positions, from which r²SCAN relaxed it, with its middle held.", "The remaining notes are on the crystal's structure and ground state.", "The gap in r²SCAN is typically 20 to 30% too narrow, by our tests."], "caution": "Some of these results are doubtful; see the notes after them.", "values": {"mean_surface_energy_J_per_m2": null, "ionisation_energy_eV": null, "electron_affinity_eV": null}, "structure": {"cell": {"a": 11.475, "b": 6.64, "c": 5.22}, "sites": [["Na", "4a", 0, 0, 0], ["Ca", "4c", 0.2198, 0.25, 0.4934], ["As", "4c", 0.4028, 0.25, 0.9307], ["O", "4c", 0.0399, 0.25, 0.6868], ["O", "4c", 0.397, 0.25, 0.2522], ["O", "8d", 0.1673, 0.5503, 0.2943]], "relaxed_in": "r²SCAN", "starting_structure": "a measured one from the Crystallography Open Database", "slab": {"atoms": 56, "thickness_A": 11.5, "surface_cell": {"a": 5.22, "b": 13.26, "gamma": 90.0}}}, "ground_state": {"method": "r²SCAN", "program": "dft", "energy_above_hull_meV_per_atom": 0, "magnetic_order": "none"}, "notes_on_the_results": {"notes": ["More than 3.5 Å below the face, neighbouring atoms move 0.5 Å against each other as the slab relaxes, so it may no longer be a piece of this crystal. So its figures are unreliable, and none is given as a value.", "The remaining notes are on the crystal's structure and ground state.", "Learned potentials relaxed some other structures of this formula and put them higher, and DFT didn't calculate them, so one may still be lower."], "on_the_method": {"known_error": "None applies, since it gives no value."}}, "run_times": {"this_property": ["The learned potential PET-OMat, first guess at the structure, which DFT may not use (28 atoms): 8 s on 4 vCPUs (Intel Xeon).", "The learned potential PET-OMat, screening and relaxations of candidate slabs, 3 runs (at most 128 atoms): from 1.7 min (1 face) to 14 min (13 faces) on 16 vCPUs, summing to 20 min.", "r²SCAN relaxation in a fixed cell, 7 runs (cell with vacuum): from 18 s (28 atoms, 12 k-points, 6 steps) to 90 s (84 atoms, 8 k-points, 7 steps) on 16 vCPUs, summing to 5.7 min.", "r²SCAN single point, 8 runs (cell with vacuum): from 16 s (56 atoms, 6 k-points) to 64 s (56 atoms, 8 k-points) on 16 vCPUs, summing to 5.5 min.", "r²SCAN single point, 6 runs: from 18 s (28 atoms, 32 k-points) to 47 s (28 atoms, 6 k-points, cell with vacuum) on 4 vCPUs, summing to 2.6 min.", "r²SCAN single point with band energies, 3 runs (cell with vacuum): from 46 s (56 atoms, 16 k-points, bands at 22 k-points) to 3.1 min (84 atoms, 8 k-points, bands at 18 k-points) on 16 vCPUs, summing to 5.8 min.", "r²SCAN single point with band energies, 2 runs (28 atoms, bands at 1 k-point): 9 s (18 k-points) and 10 s (16 k-points) on 4 vCPUs (AMD EPYC).", "HSE06 single point with band energies (28 atoms, 18 k-points, bands at 2 k-points): 28 s on 16 vCPUs (AMD EPYC).", "HSE06 single point, 3 runs (cell with vacuum): from 42 s (28 atoms, 6 k-points) to 84 s (56 atoms, 6 k-points) on 16 vCPUs, summing to 3.3 min.", "Together these used 11 vCPU-hours.", "These runs were for 4 cuts of its faces together."]}}